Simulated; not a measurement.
{"formula": "P4S3", "space_group": "Pnma", "property": "relaxed structure and ground state", "method": {"name": "PBEsol", "program": "dft", "in_general": "The crystal is relaxed with density functional theory in a plane-wave PAW code, using PBEsol, a GGA functional, with spin. DFT starts from a learned potential's guess (PET-MAD or PET-OMat) where that lies near the starting structure, and from the starting structure too where the guess goes far. A few collinear magnetic orders are tried wherever a moment survives, and the relaxation keeps the starting symmetry unless such an order lowers it. All this is at 0 K, for perfectly ordered crystals, without zero-point energy, spin–orbit coupling, a Hubbard U or long-range dispersion forces."}, "structure": {"cell": {"a": 10.264, "b": 9.448, "c": 14.16}, "sites": [["P", "4c", 0.0208, 0.25, 0.0086], ["P", "4c", 0.0739, 0.25, 0.2384], ["P", "4c", 0.208, 0.25, 0.6867], ["P", "4c", 0.4641, 0.25, 0.9663], ["P", "8d", 0.0367, 0.1313, 0.7463], ["P", "8d", 0.2338, 0.1307, 0.1642], ["S", "4c", 0.1698, 0.25, 0.541], ["S", "4c", 0.4219, 0.25, 0.3601], ["S", "8d", 0.0734, 0.5793, 0.3732], ["S", "8d", 0.1505, 0.0801, 0.0335]], "relaxed_in": "PBEsol", "starting_structure": "a calculated one from the Materials Project", "before_relaxation": {"space_group": "Pnma", "cell": {"a": 10.702, "b": 9.864, "c": 14.258}, "sites": [["P", "4c", 0.0228, 0.25, 0.0097], ["P", "4c", 0.0797, 0.25, 0.2358], ["P", "4c", 0.208, 0.25, 0.6789], ["P", "4c", 0.4683, 0.25, 0.965], ["P", "8d", 0.048, 0.137, 0.7428], ["P", "8d", 0.2301, 0.1366, 0.16], ["S", "4c", 0.1651, 0.25, 0.5357], ["S", "4c", 0.4315, 0.25, 0.3595], ["S", "8d", 0.0634, 0.5868, 0.3724], ["S", "8d", 0.1475, 0.0875, 0.0318]]}}, "values": {"volume_Å3_per_atom": 24.52, "density_g_per_cm3": 2.13, "formation_energy_eV_per_atom": -0.127, "band_gap_eV": 2.3, "least_direct_gap_eV": 2.31, "magnetic_order": "none"}, "notes_on_the_results": {"notes": ["Relaxed P₄S₃: space group Pnma, 56 atoms in the primitive cell, 24.52 Å³ per atom, 2.13 g/cm³", "Neighbours: P1 and P4 have 3 S at 2.11 to 2.12 Å. P2, P3, P5 and P6 have 1 S at 2.09 to 2.10 Å and 2 P at 2.24 to 2.26 Å. S1, S2, S3 and S4 have 2 P at 2.09 to 2.12 Å (103 to 104° apart).", "The strongest bonds, judged by their lengths, form separate P₄S₃ groups, and the shortest contact between those is P–S at 3.56 Å.", "DFT ends in this structure both from the starting structure and from a learned potential's guess.", "Formation energy: −0.127 eV per atom, from black P (space group Cmce; measured enthalpies usually start from red P or else from white P, which lies higher) and orthorhombic S₈ (space group Fddd).", "Magnetism: no moments survive from a start with parallel spins.", "Band gap (PBEsol): 2.30 eV, indirect, from Γ to a point near k = (0, 0.28, 0). At their nearest, the two edges' k-points lie 0.18 Å⁻¹ apart. The least direct gap is 2.31 eV, at a point near k = (0, 0.39, 0). Here k is in the reciprocal axes of the conventional cell."]}, "run_times": {"this_calculation": ["The learned potential PET-MAD, first guess at the structure, which DFT may not use (56 atoms): 13 s on 4 vCPUs (Intel Xeon).", "PBEsol single point, 2 runs (56 atoms, 8 k-points, spin-polarised): 13 to 16 s each on 16 vCPUs (AMD EPYC).", "PBEsol relaxation, 3 runs (56 atoms): from 17 s (4 k-points, 7 steps) to 32 s (8 k-points, 11 steps) on 16 vCPUs (Intel Xeon), summing to 71 s.", "PBEsol single point with band energies, 2 runs (56 atoms, 8 k-points): 17 s (bands at 16 k-points) and 23 s (bands at 34 k-points) on 16 vCPUs (AMD EPYC).", "Together these used 38 vCPU-minutes."]}}